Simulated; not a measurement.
{"formula": "Y3Ni2PtIn3", "space_group": "P-62m", "property": "plasma frequency and Fermi velocity", "method": {"name": "r²SCAN", "program": "The DFT code and BoltzTraP2 26.3.1", "known_error": "In our tests on 28 metals, its plasma frequencies missed the measured ones by 13% in the median and were mostly too high, most of all in the magnets Fe and FeSn, at 1.7 and 2.6 times the measured."}, "notes": ["BoltzTraP2 interpolated the bands from 260 irreducible k-points. The sums over the Fermi surface are at 300 K, without spin–orbit coupling. The plasma frequency is Drude's, unscreened. All electrons are taken to have one mean free path λ, which isn't calculated. Correlations that make electrons heavier are left out."], "structure": {"cell": {"a": 7.471, "c": 3.866}, "sites": [["Y", "3f", 0.4062, 0, 0], ["Ni", "2d", "1/3", "2/3", 0.5], ["Pt", "1a", 0, 0, 0], ["In", "3g", 0.7329, 0, 0.5]], "relaxed_in": "r²SCAN", "starting_structure": "a calculated one from the Open Quantum Materials Database"}, "values": {"plasma_frequency_eV": 3.76, "rms_fermi_velocity_1e5_m_per_s": 3.46, "resistivity_times_mean_free_path_1e-16_ohm_m2": 14.6, "lowest_plasma_frequency_eV": 3.21, "highest_plasma_frequency_eV": 4.67, "resistivity_times_mean_free_path_along_best_axis_1e-16_ohm_m2": 9.13, "resistivity_times_mean_free_path_along_worst_axis_1e-16_ohm_m2": 20.9}, "ground_state": {"method": "r²SCAN", "program": "dft", "energy_above_hull_meV_per_atom": 59, "magnetic_order": "none"}, "notes_on_the_results": {"notes": ["The plasma frequency is 3.21 eV in the ab plane and 4.67 along c, with a root mean square of 3.76. On their own k-mesh, these sums have 0.94 states per eV and atom at the Fermi level.", "The resistivity times λ is 20.9 × 10⁻¹⁶ Ω m² in the ab plane and 9.13 along c, with a harmonic mean of 14.6."]}, "run_times": {"this_property": ["r²SCAN single point with band energies, 2 runs (9 atoms, 270 k-points): 28 s (bands at 56 k-points) and 29 s (bands at 108 k-points) on 4 vCPUs (AMD EPYC).", "r²SCAN single point with band energies, 3 runs (9 atoms, 270 k-points): from 16 s (bands at 260 k-points) to 26 s (bands at 320 k-points) on 16 vCPUs (AMD EPYC), summing to 66 s.", "BoltzTraP2, band interpolation and Boltzmann transport, 3 runs (9 atoms, 6 bands): from 3 s (56 irreducible k-points) to 6 s (260 irreducible k-points) on 4 vCPUs (AMD EPYC), summing to 13 s.", "Together these used 22 vCPU-minutes."]}}